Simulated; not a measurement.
{"material": "amorphous Si₆₅Al₁₃Y₁₃B₉ oxide", "family": "silicate glasses and oxynitrides", "design": {"base": "Si", "second": "B", "second_percent": 9, "third": "Al", "third_percent": 13, "fourth": "Y", "fourth_percent": 13, "nitrogen": 0}, "nominal_atomic_percent": {"Al": 4.6, "B": 3.19, "O": 64.6, "Si": 23.01, "Y": 4.6}, "method": "One cell of this glass, which learned potentials quenched from the melt and DFT then relaxed. One cell's values scatter about the glass's. Springs kept the hot anions from pairing. So fast a quench leaves more disorder than a real glass has, and the composition may really crystallise or unmix. VASP then calculated the cells in r²SCAN+rVV10 at one k-point, without spin. A cell counts as relaxed if no force is over 0.15 eV/Å. A learned potential proposes how the ions follow a strain or a field, and directions in which it slides are pinned. That can leave one cell's modulus a fifth too high. The moduli are Voigt's averages, an upper bound. Neighbours are counted within 1.32 times the cation's usual distance to its three nearest anions, and their means are over the cations. The mean bond length averages each kind of bond's median. The formation energy is from the elements' crystals and molecules, whose runs had their own cutoff and k-meshes, with no correction. The electrons' responses are plain r²SCAN's. The spectrum is of independent electrons on a finer mesh, with the empty bands raised by HSE06's shift. Tauc's line is fitted where α is 30,000 to 200,000 per cm, and no gap is given where it ends well below the cells' lowest transitions. The index is at 633 nm, from ε∞ in a finite field, with that spectrum's dispersion.", "check_against_measurements": {"summary": "Against measurements on dense films and bulk glasses of oxides and oxynitrides, this method's mean error, and its root-mean-square error in a change, were: density 1% low and 5% (45 cases); Young's modulus 18% low and 21% (29 cases); index 1% high and 3% (34 cases); dielectric constant κ 3% low and 37% (76 cases); Tauc gap 13% low and 23% (31 cases, and 1 with no value). Over amorphous materials of all sorts, they were 1% high and 2% for 50 bond lengths, and 1% high and 13% for 53 coordination numbers. No formation energy or thermal conductivity was compared.", "properties": {"density": {"bar": "met", "least_change_taken_as_resolved": "12%"}, "Young's modulus": {"bar": "missed, with an error in a change of 21% (23% among films), against a bar of 11% and 64% for predicting no change", "least_change_taken_as_resolved": "26%"}, "refractive index": {"bar": "missed, with an error in a change of 4.1% among films, against a bar of 3.5% and 19% for predicting no change", "least_change_taken_as_resolved": "7%"}, "dielectric constant κ": {"bar": "missed, with an error in a change of 37% (45% among films), against a bar of 15% and 90% for predicting no change", "least_change_taken_as_resolved": "57%"}, "Tauc gap": {"bar": "missed, with an error in a change of 23%, against a bar of 9% and 39% for predicting no change", "least_change_taken_as_resolved": "26%"}, "mean bond length": {"bar": "missed, with an error in a change of 2.7% among films, against a bar of 2% and 22% for predicting no change", "least_change_taken_as_resolved": "4%"}, "mean coordination number": {"bar": "missed, with an error in a change of 13% (15% among films), against a bar of 10% and 69% for predicting no change", "least_change_taken_as_resolved": "17%"}}}, "atoms_in_the_cell": {"Al": 5, "B": 3, "O": 62, "Si": 22, "Y": 4}, "density_g_per_cm3": 2.816, "youngs_modulus_gpa": 71.001, "mean_coordination": 4.176, "mean_bond_length_angstrom": 1.756, "formation_energy_ev_per_atom": -3.067, "static_dielectric_constant": 6.184, "refractive_index": 1.581, "tauc_gap_ev": 6.578, "bulk_modulus_gpa": 45.676, "shear_modulus_gpa": 28.608, "electronic_dielectric_constant": 2.468, "hse06_gap_between_levels_at_gamma_ev": 6.089, "failures": [], "structure_from_the_learned_potential": {"cubic_cell_side_angstrom": 10.799, "positions_angstrom": {"Al": [[9.392, 7.757, 7.817], [1.276, 3.15, 0.205], [6.687, 0.118, 6.862], [1.299, 3.729, 5.909], [7.431, 10.149, 0.966]], "B": [[7.386, 2.175, 1.28], [1.823, 5.88, 10.39], [1.203, 6.336, 3.706]], "O": [[1.75, 4.79, 0.347], [4.361, 4.569, 2.787], [10.129, 0.984, 8.724], [2.543, 2.032, 10.664], [3.24, 9.188, 9.3], [2.457, 0.497, 7.429], [8.637, 10.317, 10.525], [4.238, 2.485, 8.25], [9.438, 5.689, 0.72], [1.218, 0.603, 3.571], [7.483, 0.461, 8.359], [4.685, 5.589, 7.904], [2.835, 7.068, 6.635], [6.64, 3.533, 9.147], [5.805, 2.962, 4.032], [6.221, 9.134, 0.254], [8.602, 6.803, 2.965], [9.503, 9.52, 8.08], [10.345, 10.7, 1.775], [7.253, 0.902, 1.865], [10.198, 10.007, 4.813], [3.847, 8.094, 0.86], [0.007, 3.349, 9.667], [4.964, 0.015, 7.348], [6.502, 3.229, 1.602], [5.498, 6.669, 10.21], [1.083, 5.089, 6.977], [7.355, 9.488, 6.104], [4.629, 5.729, 5.161], [5.173, 1.699, 10.502], [6.733, 7.597, 4.476], [0.336, 6.07, 2.681], [0.233, 3.627, 4.567], [6.606, 2.525, 6.59], [4.143, 2.066, 2.066], [0.78, 6.761, 10.245], [9.026, 3.219, 7.82], [0.552, 2.466, 1.634], [2.911, 6.272, 9.652], [9.6, 1.759, 3.431], [0.274, 7.634, 7.285], [8.855, 1.126, 6.153], [9.13, 6.936, 9.36], [0.656, 2.422, 7.042], [1.802, 9.627, 5.5], [8.376, 2.47, 0.429], [10.001, 8.222, 0.9], [0.718, 6.708, 4.927], [1.479, 9.37, 0.41], [6.14, 7.144, 1.939], [0.928, 8.84, 2.931], [8.488, 3.507, 5.185], [3.688, 10.634, 0.785], [5.336, 7.786, 6.643], [2.768, 4.001, 5.017], [8.05, 7.151, 6.85], [7.685, 9.23, 2.577], [6.329, 0.625, 5.076], [2.539, 6.186, 3.515], [4.119, 1.87, 5.791], [9.146, 4.259, 2.809], [4.426, 4.224, 10.169]], "Si": [[10.065, 6.974, 10.66], [0.303, 9.271, 1.473], [5.428, 7.793, 0.609], [3.076, 9.312, 0.082], [4.375, 6.42, 6.574], [3.862, 1.27, 7.292], [4.398, 5.691, 9.523], [10.473, 2.544, 8.329], [3.546, 5.057, 4.105], [9.598, 3.322, 4.025], [8.829, 10.705, 9.014], [3.826, 1.416, 0.594], [7.262, 7.685, 2.959], [9.605, 5.723, 2.368], [5.199, 2.962, 9.48], [5.184, 3.199, 2.549], [0.912, 9.88, 4.183], [1.193, 6.6, 6.484], [8.244, 2.59, 6.49], [0.132, 1.247, 2.521], [6.925, 7.944, 6.039], [5.637, 2.067, 5.31]], "Y": [[8.229, 0.017, 4.098], [3.361, 9.25, 7.253], [8.428, 4.134, 9.988], [0.194, 0.016, 6.776]]}}, "structure_relaxed_by_dft": {"cubic_cell_side_angstrom": 10.795, "positions_angstrom": {"Al": [[9.391, 7.76, 7.81], [1.27, 3.145, 0.209], [6.664, 0.109, 6.871], [1.31, 3.721, 5.901], [7.429, 10.146, 0.974]], "B": [[7.395, 2.173, 1.279], [1.83, 5.87, 10.389], [1.209, 6.349, 3.703]], "O": [[1.754, 4.782, 0.356], [4.374, 4.591, 2.765], [10.109, 0.994, 8.722], [2.537, 2.026, 10.649], [3.264, 9.174, 9.304], [2.44, 0.49, 7.44], [8.635, 10.319, 10.529], [4.223, 2.494, 8.249], [9.429, 5.693, 0.72], [1.206, 0.599, 3.583], [7.475, 0.475, 8.355], [4.694, 5.574, 7.898], [2.838, 7.053, 6.631], [6.649, 3.524, 9.133], [5.783, 2.961, 4.03], [6.22, 9.136, 0.251], [8.605, 6.801, 2.969], [9.492, 9.523, 8.077], [10.341, 10.696, 1.774], [7.253, 0.903, 1.866], [10.186, 9.993, 4.812], [3.85, 8.09, 0.873], [0.014, 3.348, 9.668], [4.946, 0.017, 7.352], [6.51, 3.231, 1.602], [5.506, 6.669, 10.202], [1.093, 5.078, 6.978], [7.343, 9.486, 6.117], [4.635, 5.714, 5.158], [5.172, 1.69, 10.489], [6.724, 7.608, 4.472], [0.34, 6.07, 2.68], [0.23, 3.613, 4.575], [6.595, 2.538, 6.591], [4.141, 2.08, 2.052], [0.779, 6.747, 10.239], [9.028, 3.224, 7.812], [0.559, 2.464, 1.642], [2.918, 6.264, 9.648], [9.585, 1.758, 3.431], [0.28, 7.638, 7.286], [8.857, 1.134, 6.147], [9.128, 6.939, 9.35], [0.663, 2.421, 7.039], [1.801, 9.606, 5.5], [8.39, 2.471, 0.428], [9.997, 8.22, 0.897], [0.722, 6.704, 4.93], [1.481, 9.368, 0.405], [6.152, 7.134, 1.928], [0.929, 8.83, 2.927], [8.476, 3.519, 5.183], [3.684, 10.632, 0.801], [5.338, 7.774, 6.64], [2.761, 4.004, 4.981], [8.058, 7.141, 6.836], [7.684, 9.228, 2.573], [6.324, 0.631, 5.087], [2.552, 6.214, 3.513], [4.102, 1.871, 5.797], [9.149, 4.257, 2.806], [4.444, 4.222, 10.174]], "Si": [[10.061, 6.974, 10.651], [0.304, 9.27, 1.469], [5.431, 7.791, 0.605], [3.08, 9.308, 0.09], [4.38, 6.408, 6.569], [3.842, 1.27, 7.298], [4.406, 5.686, 9.517], [10.476, 2.549, 8.325], [3.552, 5.068, 4.084], [9.589, 3.32, 4.027], [8.817, 10.71, 9.016], [3.822, 1.416, 0.589], [7.264, 7.683, 2.959], [9.606, 5.721, 2.367], [5.202, 2.958, 9.472], [5.185, 3.211, 2.541], [0.91, 9.864, 4.185], [1.196, 6.594, 6.488], [8.234, 2.596, 6.487], [0.125, 1.247, 2.527], [6.922, 7.939, 6.039], [5.622, 2.073, 5.314]], "Y": [[8.22, 0.014, 4.11], [3.345, 9.239, 7.251], [8.429, 4.135, 9.983], [0.18, 0.014, 6.774]]}}, "run_times": ["melt and quench on the learned potential PET-MAD-S 1.6 (with VASP's single points, to correct its pressure), 6 runs (96 to 104 atoms): 5,121 to 7,054 s each on 4 vCPUs (AMD EPYC).", "r²SCAN+rVV10 relaxation in VASP, 6 runs (96 to 104 atoms): 228 to 559 s each on 16 vCPUs (AMD EPYC, Intel Xeon).", "r²SCAN response to a field in VASP, 4 runs (96 to 99 atoms): 1,612 to 2,522 s each on 16 vCPUs (AMD EPYC).", "r²SCAN response to a field in VASP (again, by damped steps, as the Born charges had missed their sum rule), 2 runs (99 atoms): 999 to 2,703 s each on 16 vCPUs (AMD EPYC, Intel Xeon).", "r²SCAN+rVV10 force constants in VASP, 4 runs (96 to 99 atoms): 440 to 661 s each on 16 vCPUs (AMD EPYC, Intel Xeon).", "r²SCAN+rVV10 elastic constants in VASP, 6 runs (96 to 104 atoms): 735 to 1,095 s each on 16 vCPUs (AMD EPYC, Intel Xeon).", "HSE06 levels in VASP, 4 runs (96 to 99 atoms): 130 to 256 s each on 16 vCPUs (AMD EPYC, Intel Xeon).", "r²SCAN optical spectrum in VASP, 4 runs (96 to 99 atoms): 366 to 680 s each on 16 vCPUs (AMD EPYC, Intel Xeon)."]}